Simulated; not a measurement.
{"formula": "LiDyW2O8", "space_group": "P2/c", "property": "orbital make-up of the electronic states", "method": {"name": "r²SCAN, with Löwdin's projections of the states", "program": "our DFT code", "known_error": "In our tests on 61 crystals, our DFT code and VASP agreed within 0.05 eV on a centre and 1 point on a share nine times in ten, but another choice of orbitals often changes a share by 10 to 60% of itself, and typically moves a centre by 0.1 eV, or by 0.3 for an early metal's d and 0.7 for a metal's p."}, "notes": ["Our DFT code projects the states on free atoms' orbitals, made orthogonal by Löwdin's method, and our own script averages over energy, so counts and shares are approximate.", "A shell's centre is the mean energy of the middle 80% of its filled states, over all its element's atoms, and its marks are the means around their 10% and 90% points. Its count includes its share of the bonds, so a formally empty shell has one too.", "What a shell has below the lowest energy that is counted, as in the 2s bands of N, O and F, is left out, so its count can be short.", "Energies are from the valence-band top, and states are counted down to −12 eV. A shell may have gaps between its marks, so its centre is a mean and needn't be a level. Weight in a distant band can pull a mark far out, and the centre too.", "The shares of the highest filled and the lowest empty state are means over any states that are degenerate with them. Those within 0.3 eV can differ, since a flatter band nearby can outweigh that state.", "The rest of the states lies in shells that aren't named, such as most elements' outer s, or in no orbital, as between the atoms. Most metals' empty p shells aren't projected on, so their neighbours' counts and shares take in part of that weight.", "The d shell of Dy is wide enough to take in part of the neighbours' states, so its weight in the filled states can be too high.", "These states are calculated without spin–orbit coupling, which would split W 5d.", "The remaining notes are on the crystal's structure and ground state.", "Dy is calculated as trivalent, with its 4f electrons held in the core, so their moment and levels are left out. Its PAW file is pslibrary's, regenerated with an added f projector that was set by agreement with VASP.", "The gap in r²SCAN is usually too narrow, but the 4f levels that are left out, above all Pr's and Tb's, can really lie inside a wide gap, and make the real one narrower still.", "The ground state's values with spin–orbit coupling are our DFT code's without it, plus the changes that VASP finds in r²SCAN, since our DFT code can't add it with our PAW files that hold 4f electrons in the core."], "values": {"filled_shells": {"Dy 5d": {"electrons_per_atom": 1.1, "centre_eV": -2.93, "lower_mark_eV": -4.9, "upper_mark_eV": -0.8}, "W 5d": {"electrons_per_atom": 3.0, "centre_eV": -3.87, "lower_mark_eV": -5.0, "upper_mark_eV": -2.0}, "O 2p": {"electrons_per_atom": 4.8, "centre_eV": -2.13, "lower_mark_eV": -4.6, "upper_mark_eV": -0.4}}, "shares_within_0.3_eV_of_the_valence_band_top_percent": {"O 2p": 97, "W 5d": 1, "Dy 5d": 1, "the rest": 2}, "shares_within_0.3_eV_of_the_conduction_band_bottom_percent": {"W 5d": 67, "O 2p": 24, "Dy 5d": 5, "the rest": 4}, "shares_of_the_highest_filled_state_percent": {"O 2p": 98, "the rest": 1}, "shares_of_the_lowest_empty_state_percent": {"W 5d": 68, "O 2p": 21, "Dy 5d": 7, "the rest": 4}}, "structure": {"cell": {"a": 4.983, "b": 5.837, "c": 10.857, "beta": 113.33}, "sites": [["Li", "2e", 0, 0.2567, 0.25], ["Dy", "2f", 0.5, 0.6968, 0.25], ["W", "4g", 0.2659, 0.1817, 0.0185], ["O", "4g", 0.1445, 0.1089, 0.5946], ["O", "4g", 0.2259, 0.3724, 0.1374], ["O", "4g", 0.2893, 0.3711, 0.894], ["O", "4g", 0.3561, 0.0832, 0.3854]], "relaxed_in": "r²SCAN", "starting_structure": "a calculated one from the Materials Project"}, "ground_state": {"method": "r²SCAN", "program": "our DFT code", "energy_above_hull_meV_per_atom": 0, "magnetic_order_without_4f_moments": "none"}, "run_times": {"this_property": ["Our DFT code, r²SCAN single point with density of states (24 atoms, 75 k-points, 660-point k-mesh for the density of states): 49 s on 16 vCPUs (AMD EPYC)."]}}